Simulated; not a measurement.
{"formula": "LaMgOsO6", "space_group": "P312", "property": "magnetic ground state among collinear orders", "method": {"name": "r²SCAN", "program": "dft", "known_error": "On oxides and halides that come out as metals without a U in our tests, it told rightly whether a magnet has a net moment or is an antiferromagnet in 25 of 44, and gave moments to 32 of 38 that have no magnetic order. Its competing phases and elements may have used any of our builds. Put on one zero, their energies agreed within 0.13 meV per atom in nine of ten, but about one magnetic run in fifty ended in another state."}, "notes": ["The moments are spins alone, and a site's is that within a sphere whose radius is about 0.4 of its atom's shortest bond. That holds only a third to three quarters of a 4d or 5d ion's spin.", "The values with spin–orbit coupling rest on a further run, with no atom moved and the spins started along c. All the others leave it out.", "The polarisation is averaged over about 0.1 eV.", "Without a U, r²SCAN can turn an insulating oxide or halide with moments into a metal.", "The magnetic orders were compared without spin–orbit coupling, which is strong on Os, and can change which is lowest.", "r²SCAN can give a metal moments that are too large, or that the real one lacks, and can choose the wrong order."], "caution": "Some of these results are doubtful; see the notes after them.", "values": {"magnetic_order": "ferromagnetic", "kind_of_order_is_decided_in_this_method": true, "net_moment_μB_per_formula_unit": 1.0, "magnetisation_T": 0.097, "site_moments_μB": {"Os": 0.47}, "spin_polarisation_at_fermi_level_percent": 100, "whole_band_gap_of_the_insulating_spin_eV": 1.89, "with_spin_orbit": {"sizes_of_spin_moments_μB": {"Os": 0.43}, "net_spin_moment_μB_per_formula_unit": 0.92}, "without_it_on_the_same_k_points": {"sizes_of_spin_moments_μB": {"Os": 0.47}, "net_spin_moment_μB_per_formula_unit": 1.0}, "list_of_orders": [{"order": "parallel spins", "energy_meV_per_magnetic_atom": 0}, {"order": "spins opposed in half of the Os–Os pairs at 5.13 Å and none at 5.20 Å", "energy_meV_per_magnetic_atom": 8.7}, {"order": "spins opposed in all of the Os–Os pairs at 5.13 Å and none at 5.20 Å", "energy_meV_per_magnetic_atom": 16.6}, {"order": "spins opposed in none of the Os–Os pairs at 5.13 Å and 2/3 at 5.20 Å", "energy_meV_per_magnetic_atom": 38}]}, "structure": {"cell": {"a": 5.2, "c": 5.127}, "sites": [["La", "1a", 0, 0, 0], ["Mg", "1d", "1/3", "2/3", 0.5], ["Os", "1f", "2/3", "1/3", 0.5], ["O", "6l", 0.3811, 0.0253, 0.7082]], "relaxed_in": "r²SCAN", "starting_structure": "a calculated one from the Alexandria database"}, "ground_state": {"method": "r²SCAN", "program": "dft", "energy_above_hull_meV_per_atom": 33}, "notes_on_the_results": {"notes": ["By their coarse meshes of k-points, the list's energies can be several meV off.", "This is the lowest state found from nine collinear starts. The list's distances and energies, per Os, are from rougher runs with fewer k-points, on the structure relaxed from parallel spins. With the two compared states relaxed and with the full k-points, the best other state of short period (spins opposed in all of the pairs at 5.13 Å and none at 5.20 Å) lies 16.2 meV per Os higher. An order that turns over less often, as with two layers up and two down, or unevenly, as with one spin in four, lies closer to parallel spins, at +9.5 meV per Os with the full k-points, but isn't counted as the best other state. The list leaves out further states, from +47 up.", "The Os ions lie on a symmetry axis and, by a rough count from the net moment, may have their d level partly filled. Uniform strains that split it led to no clearly lower state, but no run started from a Jahn–Teller distortion that alternates from ion to ion. So r²SCAN could have missed a gap that needs such a distortion, or an order of the orbitals or charges.", "It is a half-metal, with its gap in the minority spin."]}}